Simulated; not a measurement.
{"formula": "Li2PdPb2", "space_group": "Fddd", "property": "orbital make-up of the electronic states", "method": {"name": "r²SCAN, with Löwdin's projections of the states", "program": "our DFT code", "known_error": "In our tests on 61 crystals, our DFT code and VASP agreed within 0.05 eV on a centre and 1 point on a share nine times in ten, but another choice of orbitals often changes a share by 10 to 60% of itself, and typically moves a centre by 0.1 eV, or by 0.3 for an early metal's d and 0.7 for a metal's p."}, "notes": ["Our DFT code projects the states on free atoms' orbitals, made orthogonal by Löwdin's method, and our own script averages over energy, so counts and shares are approximate.", "A shell's centre is the mean energy of the middle 80% of its filled states, over all its element's atoms, and its marks are the means around their 10% and 90% points. Its count includes its share of the bonds, so a formally empty shell has one too.", "Energies are from the Fermi level, and states are counted down to −12 eV, or −17 for Pb 6s and Pb 6p. A shell may have gaps between its marks, so its centre is a mean and needn't be a level. Weight in a distant band can pull a mark far out, and the centre too.", "Densities of states are of both spins, and are converged to about 5%, except beside narrow peaks and in dips. Those at the Fermi level are averaged over about 0.1 eV, so beside a steep edge they take in its tail.", "The rest of the states lies in shells that aren't named, such as most elements' outer s, or in no orbital, as between the atoms. Most metals' empty p shells aren't projected on, so their neighbours' counts and shares take in part of that weight.", "These states are calculated without spin–orbit coupling, which would split Pb 6p."], "values": {"filled_shells": {"Pd 4d": {"electrons_per_atom": 9.4, "centre_eV": -2.99, "lower_mark_eV": -3.7, "upper_mark_eV": -1.8}, "Pb 6s": {"electrons_per_atom": 1.6, "centre_eV": -8.57, "lower_mark_eV": -10.1, "upper_mark_eV": -4.1}, "Pb 6p": {"electrons_per_atom": 2.8, "centre_eV": -2.22, "lower_mark_eV": -4.9, "upper_mark_eV": -0.4}}, "states_at_the_fermi_level_per_eV_per_atom": 0.36, "mean_states_per_eV_per_atom_in_ranges_from_the_fermi_level": {"−1.5 to 0 eV": 0.44, "−0.3 to 0 eV": 0.39, "0 to 0.3 eV": 0.35, "0 to 1.5 eV": 0.24}, "shares_at_the_fermi_level_percent": {"Pb 6p": 70, "Pd 4d": 14, "Pb 6s": 6, "the rest": 11}, "states_at_the_fermi_level_per_eV_per_atom_of_its_element": {"Pd 4d": 0.25, "Pb 6s": 0.051, "Pb 6p": 0.64}}, "structure": {"origin_choice": 2, "cell": {"a": 6.571, "b": 6.595, "c": 19.868}, "sites": [["Li", "16g", 0.125, 0.125, 0.2966], ["Pd", "8a", 0.125, 0.125, 0.125], ["Pb", "16g", 0.125, 0.125, 0.4457]], "relaxed_in": "r²SCAN", "starting_structure": "a calculated one from the Alexandria database"}, "ground_state": {"method": "r²SCAN", "program": "our DFT code", "energy_above_hull_meV_per_atom": 5, "magnetic_order": "none"}, "notes_on_the_results": {"notes": ["Within 1.5 eV of the Fermi level the density of states, per eV and atom and averaged over about 0.1 eV, is highest (0.57) at the lower end of that range. Within 1.5 eV of the Fermi level it is lowest (0.14) at +1.30 eV.", "The remaining notes are on the crystal's structure and ground state.", "The crystal's structure is within 0.1 Å of space group I4_1/amd."]}, "run_times": {"this_property": ["Our DFT code, r²SCAN single point with density of states (10 atoms, 8×8×8 k-mesh, 15×15×15 k-mesh for the density of states): 21 s on 16 vCPUs (AMD EPYC)."]}}